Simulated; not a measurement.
{"formula": "NaCa5O6", "space_group": "C2/m", "property": "orbital make-up of the electronic states", "method": {"name": "r²SCAN, with Löwdin's projections of the states", "program": "our DFT code", "known_error": "In our tests on 61 crystals, our DFT code and VASP agreed within 0.05 eV on a centre and 1 point on a share nine times in ten, but another choice of orbitals often changes a share by 10 to 60% of itself, and typically moves a centre by 0.1 eV, or by 0.3 for an early metal's d and 0.7 for a metal's p."}, "notes": ["Our DFT code projects the states on free atoms' orbitals, made orthogonal by Löwdin's method, and our own script averages over energy, so counts and shares are approximate.", "A shell's centre is the mean energy of the middle 80% of its filled states, over all its element's atoms, and its marks are the means around their 10% and 90% points. Its count includes its share of the bonds, so a formally empty shell has one too.", "What a shell has below the lowest energy that is counted, as in the 2s bands of N, O and F, is left out, so its count can be short.", "Energies are from the Fermi level, and states are counted down to −12 eV. A shell may have gaps between its marks, so its centre is a mean and needn't be a level. Weight in a distant band can pull a mark far out, and the centre too.", "Densities of states are of both spins, and are converged to about 5%, except beside narrow peaks and in dips. Those at the Fermi level are averaged over about 0.1 eV, so beside a steep edge they take in its tail.", "The rest of the states lies in shells that aren't named, such as most elements' outer s, or in no orbital, as between the atoms. Most metals' empty p shells aren't projected on, so their neighbours' counts and shares take in part of that weight.", "The empty d shell of Ca is projected on for the shares, and not for the counts.", "The d shell of Ca is wide enough to take in part of the neighbours' states, so its weight at the Fermi level can be too high.", "The remaining notes are on the crystal's structure and ground state.", "r²SCAN can give a metal moments that are too large, or that the real one lacks, and can choose the wrong order."], "caution": "The crystal's structure or ground state is in some doubt; see the notes after the results.", "values": {"filled_shells": {"O 2p": {"electrons_per_atom": 5.3, "centre_eV": -0.91, "lower_mark_eV": -1.7, "upper_mark_eV": -0.3}}, "states_at_the_fermi_level_per_eV_per_atom": 0.63, "mean_states_per_eV_per_atom_in_ranges_from_the_fermi_level": {"−1.5 to 0 eV": 1.55, "−0.3 to 0 eV": 0.99, "0 to 0.3 eV": 0.28, "0 to 1.5 eV": 0.057}, "shares_at_the_fermi_level_percent": {"O 2p": 94, "Ca 3d": 3, "the rest": 2}, "states_at_the_fermi_level_per_eV_per_atom_of_its_element": {"Ca 3d": 0.052, "O 2p": 1.19}}, "structure": {"cell": {"a": 5.873, "b": 10.175, "c": 5.863, "beta": 109.49}, "sites": [["Na", "2a", 0, 0, 0], ["Ca", "2d", 0, 0.5, 0.5], ["Ca", "4g", 0, 0.3331, 0], ["Ca", "4h", 0, 0.163, 0.5], ["O", "4i", 0.2594, 0, 0.7434], ["O", "8j", 0.2416, 0.3272, 0.7433]], "relaxed_in": "r²SCAN", "starting_structure": "a calculated one from the Alexandria database"}, "ground_state": {"method": "r²SCAN", "program": "our DFT code", "energy_above_hull_meV_per_atom": 70, "magnetic_order": "ferromagnetic", "kind_of_order_is_decided_in_this_method": false}, "notes_on_the_results": {"notes": ["Within 1.5 eV of the Fermi level the density of states, per eV and atom and averaged over about 0.1 eV, is highest (2.45) at −0.80 eV. It stays above half of that from −1.18 to −0.23 eV. Within 1.5 eV of the Fermi level it is lowest (0.000) at the upper end of that range.", "The remaining notes are on the crystal's structure and ground state.", "The magnetic order is undecided, since the lowest states are too close to rank with confidence.", "The ground state's Fermi level lies about 0.3 eV below a gap of about 4.7 eV, with 1 hole between them for every 12 atoms. The crystal's carriers and moments are those of holes in its anions' p bands. A functional without exact exchange spreads such holes too far, and so can a hybrid on the same symmetric structure. A real crystal would probably trap them, on single anions or in bonds between two, and not be a magnetic metal."]}, "run_times": {"this_property": ["Our DFT code, r²SCAN single point with density of states, 2 runs (12 atoms, 7×7×7 k-mesh, 2,352-point k-mesh for the density of states, spin-polarised): 1.8 to 2.1 min each on 16 vCPUs (Intel Xeon).", "Of these, the runs added for the analysis of the shells (methods run: r²SCAN) used 29 vCPU-minutes.", "Of these, the runs added for the analysis of the Fermi level (methods run: r²SCAN) used 34 vCPU-minutes.", "A calculation may also rest on runs that weren't added for it."]}}